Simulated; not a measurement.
{"formula": "Cu5AgZn2", "space_group": "Amm2", "property": "optical response and colour of a metal", "method": {"name": "r²SCAN", "program": "dft", "known_error": "In our tests on 21 metals, its reflectance near 633 nm missed the measured one by 4 percentage points in the median, but by 19 to 28 in copper, TiN and AuAl₂, and in an earlier test by 38 in VN."}, "notes": ["The spectrum is that of independent particles, without local fields or spin–orbit coupling. The free electrons' damping isn't calculated, but taken as 0.1 eV. The transitions between bands are smeared by 0.1 eV, and their lifetimes, which would smooth peaks and dips, are left out.", "A reflectance is a flat surface's at normal incidence, and the colour is that of its mirror reflection in daylight. They and ε are means over polarisations. The film is free-standing and has that mean ε, and the sunlight is AM1.5G. The sphere is far smaller than the wavelength, and a value for a range is a mean over photon energy.", "r²SCAN puts the filled d bands of Cu too high, so any transitions from them begin too low, in a true metal by some tenths of an eV.", "The lowest plasmon is taken as the first energy at which ε₁ rises through zero with an ε₂ under 2, or under 5 if that zero is sharp. The strongest peak of energy loss can lie far higher. Over 8 eV ε₁ often grazes zero, so the plasmon can be many eV wide, and another zero could have counted. Its energy hasn't been tested against measurement."], "structure": {"cell": {"a": 4.256, "b": 5.232, "c": 9.117}, "sites": [["Cu", "2a", 0, 0, 0], ["Cu", "4d", 0, 0.2431, 0.2554], ["Cu", "4e", 0.5, 0.2465, 0.9173], ["Ag", "2b", 0.5, 0, 0.6678], ["Zn", "2a", 0, 0, 0.4948], ["Zn", "2b", 0.5, 0, 0.1671]], "relaxed_in": "r²SCAN", "starting_structure": "a calculated one from the Open Quantum Materials Database"}, "values": {"unscreened_plasma_energy_of_free_electrons_eV": 8.26, "least_unscreened_plasma_energy_over_polarisations_eV": 7.64, "polarisation_of_plasmon_and_onset": "along a", "lowest_plasmon_eV": 11.12, "interband_onset_eV": null, "reflectance_percent": {"450 nm": 63, "550 nm": 79, "633 nm": 87, "650 nm": 88}, "permittivity_at_633_nm": {"ε1": -19, "ε2": 7.1}, "interband_ε2": {"0.5 eV": 16, "0.75 eV": 8.8, "1 eV": 16, "1.25 eV": 33, "1.5 eV": 14, "2 eV": 6.1, "3 eV": 5.7, "5 eV": 5.3}, "plasmonic_quality_−ε1/ε2_at_633_nm": 2.6, "colour_CIELAB": {"L*": 91, "a*": 0, "b*": 13, "C*": 13}, "sunlight_absorbed_by_an_opaque_piece_percent": 18, "daylight_through_a_10_nm_film_percent": 39, "width_of_hyperbolic_range_eV": 0.0, "absorption_of_a_small_sphere_in_water_um2_per_um3": {"400 to 700 nm": 25, "700 to 1350 nm": 1.5}, "mean_interband_ε2_from_800_to_2500_nm": 18}, "ground_state": {"method": "r²SCAN", "program": "dft", "energy_above_hull_meV_per_atom": 54, "magnetic_order": "none"}, "notes_on_the_results": {"notes": ["The free electrons' plasma energy is 8.26 eV (9.2 along a, 7.8 along b and 7.6 along c). The plasmon is given for light polarised along a, where the crystal conducts best. With the transitions between bands, the lowest plasmon lies at 11.12 eV, where that polarisation's ε₁ rises through zero and ε₂, with the free electrons' part, is 1.7.", "Up to 8 eV, the mean ε₂ of the transitions between bands has local peaks of 33 at 1.2 eV and 7.3 at 4.2 eV. For light polarised along a, the ε₂ of the transitions between bands is already over 1 at 0.3 eV, the lowest energy that is looked at, so no onset is given. But it falls under 1 higher up. Counting only energies below 5 eV, it stays there longest from 1.19 eV, and that stretch ends at 1.94 eV. A clear window, in which it stays under 1 just above the plasmon, is looked for only where the plasmon lies under 5 eV.", "At 633 nm, depending on the polarisation, it reflects 93% along a, 84% along b and 84% along c, a contrast of 10 points by the unrounded values.", "The absorption of a small sphere of it in water has no strong, clear peak between 0.5 and 5 eV, but rises to 100 μm² per μm³ by 5 eV. The sphere's plasmon needs ε₁ near −3.5 and a small ε₂."]}, "run_times": {"this_property": ["r²SCAN single point with independent-particle optics (8 atoms, 640 k-points, 320-point k-mesh for the optics, 105 bands, k·p interpolation between the k-points): 2.0 min on 4 vCPUs (AMD EPYC)."]}}